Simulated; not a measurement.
{"formula": "Ti5Co3", "space_group": "P4/mmm", "property": "electric field gradients and quadrupole couplings", "method": {"name": "r²SCAN", "program": "dft", "known_error": "In our tests on 74 crystals, none a known magnet or with a U, 83 quadrupole couplings lay typically 10% from the measured ones, but small ones can be far off, and in four salts with nearly degenerate d orbitals Fe's Mössbauer splittings were mostly 1.6 to 3 times too large."}, "notes": ["The gradients are for atoms at rest. Vzz is the tensor's principal value of largest size. A coupling is the size of eQVzz/h, for the isotope's tabulated quadrupole moment Q (Stone, IAEA, INDC(NDS)-0833, 2021). A site's number counts its element's sites in the structure's order.", "The gradients are those of the magnetic state, whose order, uneven filling of the orbitals or slight distortion can give a site a gradient or an asymmetry that the structure's symmetry forbids. Where it makes a site's atoms differ, the largest is given. An NQR line leaves out the hyperfine field of that order, which would split it.", "The remaining notes are on the crystal's structure and ground state.", "r²SCAN puts the magnetic metals Cr, Fe and Co too low in energy beside many of their compounds, so one that has been made can seem unstable, most of all where that element is among its competing phases.", "r²SCAN can give a metal moments that are too large, or that the real one lacks, and can choose the wrong order."], "caution": "Some of these results are doubtful; see the notes after them.", "values": {"sites": {"Ti1": {"Vzz_1e21_V_per_m2": -0.06, "asymmetry": 0.0, "isotope": "49Ti", "quadrupole_coupling_size_MHz": 0.344, "highest_NQR_line_MHz": 0.074}, "Ti2": {"Vzz_1e21_V_per_m2": 1.27, "asymmetry": 0.0, "isotope": "49Ti", "quadrupole_coupling_size_MHz": 7.59, "highest_NQR_line_MHz": 1.63}, "Ti3": {"Vzz_1e21_V_per_m2": 1.24, "asymmetry": 0.0, "isotope": "49Ti", "quadrupole_coupling_size_MHz": 7.4, "highest_NQR_line_MHz": 1.59}, "Co1": {"Vzz_1e21_V_per_m2": -1.42, "asymmetry": 0.0, "Vzz_axis": "along c", "isotope": "59Co", "quadrupole_coupling_size_MHz": 14.4, "highest_NQR_line_MHz": 3.09}, "Co2": {"Vzz_1e21_V_per_m2": -1.0, "asymmetry": 0.0, "Vzz_axis": "along c", "isotope": "59Co", "quadrupole_coupling_size_MHz": 10.2, "highest_NQR_line_MHz": 2.18}}}, "structure": {"cell": {"a": 2.993, "c": 12.674}, "sites": [["Ti", "1a", 0, 0, 0], ["Ti", "2g", 0, 0, 0.237], ["Ti", "2h", 0.5, 0.5, 0.3823], ["Co", "1b", 0, 0, 0.5], ["Co", "2h", 0.5, 0.5, 0.1167]], "relaxed_in": "r²SCAN", "starting_structure": "a calculated one from the Open Quantum Materials Database"}, "ground_state": {"method": "r²SCAN", "program": "dft", "energy_above_hull_meV_per_atom": 10, "magnetic_order": "ferromagnetic"}, "notes_on_the_results": {"notes": ["By Löwdin's projections, Co1's d orbitals hold 7.84 electrons, and dxy + dx²−y² − (dxz + dyz)/2 − dz² is +0.01, with z along the axis of Vzz; Co2's d orbitals hold 7.81 electrons, and dxy + dx²−y² − (dxz + dyz)/2 − dz² is 0.00, with z along the axis of Vzz. These counts move charge from anions to cations, so they compare only between sites with like neighbours, and to about 0.03 electron. A positive imbalance makes Vzz more positive, but uneven p orbitals, which aren't counted, often outweigh it.", "At Ti1, Ti2 and Ti3, a coarser mesh of k-points may change the gradient by up to a quarter, or by 0.04 × 10²¹ V/m² where it is small."]}, "run_times": {"this_property": ["r²SCAN single point with electric field gradients, 2 runs (8 atoms, spin-polarised): 27 s (1,734 k-points) and 40 s (3,528 k-points) on 16 vCPUs (AMD EPYC).", "r²SCAN single point (8 atoms, 784 k-points, spin-polarised): 2.3 min on 4 vCPUs (AMD EPYC).", "Together these used 27 vCPU-minutes."]}}